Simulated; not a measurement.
{"formula": "Mn3(SeO3)3·H2O", "space_group": "P-1", "property": "electric field gradients and quadrupole couplings", "method": {"name": "r²SCAN+U (U = 1.7 eV on Mn)", "program": "dft", "known_error": "In our tests on 74 crystals, none a known magnet or with a U, 83 quadrupole couplings lay typically 10% from the measured ones, but small ones can be far off, and in four salts with nearly degenerate d orbitals Fe's Mössbauer splittings were mostly 1.6 to 3 times too large."}, "notes": ["The gradients are for atoms at rest. Vzz is the tensor's principal value of largest size. A coupling is the size of eQVzz/h, for the isotope's tabulated quadrupole moment Q (Stone, IAEA, INDC(NDS)-0833, 2021). A site's number counts its element's sites in the structure's order.", "The gradients are those of the magnetic state, whose order, uneven filling of the orbitals or slight distortion can give a site a gradient or an asymmetry that the structure's symmetry forbids. Where it makes a site's atoms differ, the largest is given. An NQR line leaves out the hyperfine field of that order, which would split it.", "Our tests had no ²H. Where water or a CH₃, NH₃ or NH₄ group turns, a measured coupling is an average, and can be far smaller.", "The remaining notes are on the crystal's structure and ground state.", "In our tests on oxides of divalent Mn or Ni, the gap in r²SCAN with a U was mostly too narrow, by up to 1.8 eV.", "r²SCAN+U can choose the wrong magnetic order, or give one to a crystal that really has none."], "caution": "Some of these results are doubtful; see the notes after them.", "structure": {"cell": {"a": 8.317, "b": 8.334, "c": 9.012, "alpha": 65.57, "beta": 68.66, "gamma": 68}, "sites": [["Mn", "1a", 0, 0, 0], ["Mn", "1h", 0.5, 0.5, 0.5], ["Mn", "2i", 0.0358, 0.6569, 0.7984], ["Mn", "2i", 0.1705, 0.304, 0.578], ["H", "2i", 0.1364, 0.9687, 0.2959], ["H", "2i", 0.1946, 0.0465, 0.396], ["Se", "2i", 0.2115, 0.5744, 0.2182], ["Se", "2i", 0.3312, 0.8367, 0.6891], ["Se", "2i", 0.3364, 0.2184, 0.8984], ["O", "2i", 0.0574, 0.4449, 0.3353], ["O", "2i", 0.0662, 0.7767, 0.2387], ["O", "2i", 0.1457, 0.8185, 0.8559], ["O", "2i", 0.1525, 0.0779, 0.2959], ["O", "2i", 0.1551, 0.3856, 0.9584], ["O", "2i", 0.2518, 0.0457, 0.946], ["O", "2i", 0.2675, 0.0474, 0.5513], ["O", "2i", 0.2939, 0.7028, 0.6097], ["O", "2i", 0.3195, 0.497, 0.3717], ["O", "2i", 0.3579, 0.3053, 0.6844]], "relaxed_in": "r²SCAN+U (U = 1.7 eV on Mn)", "starting_structure": "a measured one from the Crystallography Open Database"}, "values": {"sites": {"Mn1": {"Vzz_1e21_V_per_m2": 3.93, "asymmetry": 0.6, "Vzz_axis": "towards a neighbouring O", "isotope": "55Mn", "quadrupole_coupling_size_MHz": 31.4, "highest_NQR_line_MHz": 8.87}, "Mn2": {"Vzz_1e21_V_per_m2": 4.54, "asymmetry": 0.31, "Vzz_axis": "at 85° to its shortest bond (to O)", "isotope": "55Mn", "quadrupole_coupling_size_MHz": 36.3, "highest_NQR_line_MHz": 10.7}, "Mn3": {"Vzz_1e21_V_per_m2": 1.24, "asymmetry": 0.91, "Vzz_axis": "at 24° to its shortest bond (to O)", "isotope": "55Mn", "quadrupole_coupling_size_MHz": 9.88, "highest_NQR_line_MHz": 2.65}, "Mn4": {"Vzz_1e21_V_per_m2": -2.88, "asymmetry": 0.74, "Vzz_axis": "at 47° to its shortest bond (to O)", "isotope": "55Mn", "quadrupole_coupling_size_MHz": 23.0, "highest_NQR_line_MHz": 6.34}, "H1": {"Vzz_1e21_V_per_m2": 4.04, "asymmetry": 0.11, "isotope": "2H", "quadrupole_coupling_size_MHz": 0.279, "highest_NQR_line_MHz": 0.217}, "H2": {"Vzz_1e21_V_per_m2": 3.22, "asymmetry": 0.15, "isotope": "2H", "quadrupole_coupling_size_MHz": 0.223, "highest_NQR_line_MHz": 0.175}, "Se1": {"Vzz_1e21_V_per_m2": -34.7, "asymmetry": 0.1}, "Se2": {"Vzz_1e21_V_per_m2": -35.0, "asymmetry": 0.05}, "Se3": {"Vzz_1e21_V_per_m2": -36.2, "asymmetry": 0.15}, "O1": {"Vzz_1e21_V_per_m2": 13.1, "asymmetry": 0.19, "isotope": "17O", "quadrupole_coupling_size_MHz": 8.11, "highest_NQR_line_MHz": 2.42}, "O2": {"Vzz_1e21_V_per_m2": 13.2, "asymmetry": 0.09, "isotope": "17O", "quadrupole_coupling_size_MHz": 8.2, "highest_NQR_line_MHz": 2.46}, "O3": {"Vzz_1e21_V_per_m2": 13.8, "asymmetry": 0.26, "isotope": "17O", "quadrupole_coupling_size_MHz": 8.54, "highest_NQR_line_MHz": 2.53}, "O4": {"Vzz_1e21_V_per_m2": -14.0, "asymmetry": 0.76, "isotope": "17O", "quadrupole_coupling_size_MHz": 8.69, "highest_NQR_line_MHz": 2.39}, "O5": {"Vzz_1e21_V_per_m2": 13.4, "asymmetry": 0.31, "isotope": "17O", "quadrupole_coupling_size_MHz": 8.3, "highest_NQR_line_MHz": 2.44}, "O6": {"Vzz_1e21_V_per_m2": 14.3, "asymmetry": 0.15, "isotope": "17O", "quadrupole_coupling_size_MHz": 8.88, "highest_NQR_line_MHz": 2.65}, "O7": {"Vzz_1e21_V_per_m2": 13.8, "asymmetry": 0.32, "isotope": "17O", "quadrupole_coupling_size_MHz": 8.55, "highest_NQR_line_MHz": 2.51}, "O8": {"Vzz_1e21_V_per_m2": 14.0, "asymmetry": 0.26, "isotope": "17O", "quadrupole_coupling_size_MHz": 8.66, "highest_NQR_line_MHz": 2.56}, "O9": {"Vzz_1e21_V_per_m2": 13.8, "asymmetry": 0.32, "isotope": "17O", "quadrupole_coupling_size_MHz": 8.53, "highest_NQR_line_MHz": 2.51}, "O10": {"Vzz_1e21_V_per_m2": 13.2, "asymmetry": 0.34, "isotope": "17O", "quadrupole_coupling_size_MHz": 8.15, "highest_NQR_line_MHz": 2.39}}}, "ground_state": {"method": "r²SCAN+U", "program": "dft", "energy_above_hull_meV_per_atom": 0, "magnetic_order": "antiferromagnetic"}, "notes_on_the_results": {"notes": ["By Löwdin's projections, Mn1's d orbitals hold 5.20 electrons, and dxy + dx²−y² − (dxz + dyz)/2 − dz² is +0.01, with z along the axis of Vzz; Mn2's d orbitals hold 5.19 electrons, and dxy + dx²−y² − (dxz + dyz)/2 − dz² is +0.03, with z along the axis of Vzz; Mn4's d orbitals hold 5.20 electrons, and dxy + dx²−y² − (dxz + dyz)/2 − dz² is −0.01, with z along the axis of Vzz. These counts move charge from anions to cations, so they compare only between sites with like neighbours, and to about 0.03 electron. A positive imbalance makes Vzz more positive, but uneven p orbitals, which aren't counted, often outweigh it.", "Where the asymmetry is near 1, Vzz's sign and axis say little."]}, "run_times": {"this_property": ["r²SCAN+U single point with electric field gradients (72 atoms, 48 k-points, spin-polarised): 4.7 min on 16 vCPUs (AMD EPYC).", "r²SCAN+U single point (72 atoms, 48 k-points, spin-polarised): 2.7 min on 32 vCPUs (AMD EPYC).", "Together these used 2.7 vCPU-hours."]}}